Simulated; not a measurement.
{"formula": "RhSeBr", "space_group": "C2/m", "property": "one free layer's structure and bands, and the energy to peel it off the crystal", "method": {"name": "r²SCAN+rVV10, with HSE06 for the gap that is marked so", "program": "dft", "known_error": "In our tests its exfoliation energies lay within the wide scatter of measurements for three crystals and 35% under the one measurement for a fourth, the gaps of 11 monolayers were on average a fifth narrower than tunnelling spectra give on a substrate (which itself narrows them), and the ionisation energies of three dichalcogenides were within 0.15 eV of the usual values on a substrate, so that with the narrow gaps their affinities came out 0.4 to 0.6 eV too large, while wide-gap BN's ionisation energy was 1.5 eV too small. Those tests were all without HSE06."}, "notes": ["X lies along the layer's a, and Y along its b.", "The layer's values leave out spin–orbit coupling.", "The shortest contact between the crystal's layers is Br–Br.", "The layer was relaxed with about 14 Å of vacuum between its images, keeping its symmetry, and wasn't tested for distortions or unstable vibrations. Its cell is converged to about 0.3% by its stress, with any steps made between relaxations in fixed cells.", "The space group and the ground state are the bulk crystal's, as are the sizes of the errors in the later notes, though their warnings about the method hold for the layer too."], "caution": "Some of these results are doubtful; see the notes after them.", "values": {"exfoliation_energy_meV_per_Å2": 18.1, "exfoliation_energy_meV_per_atom": 70, "layer_band_gap_eV": 1.38, "layer_gap_is_direct": true, "layer_valence_top_at": "Y", "layer_conduction_bottom_at": "Y", "layer_band_gap_hse06_eV": 2.34, "layer_ionisation_energy_eV": 5.87, "layer_electron_affinity_eV": 4.49, "layer_magnetic_order": "none", "layer_thickness_between_outermost_nuclei_Å": 2.99, "layer_strain_when_freed_percent": {"least": -0.7, "greatest": -0.3}, "layer_spacing_in_the_crystal_Å": 5.82, "shortest_contact_between_layers_Å": 3.59}, "structure": {"free_layer": {"layer_group_in_its_standard_setting": "p2_1/m11", "cell": {"a": 3.551, "b": 6.473, "gamma": 90.0}, "columns": ["element", "x", "y", "height_Å"], "atoms": [["Rh", 0.25, 0.7403, -0.026], ["Rh", 0.75, 0.2597, 0.026], ["Se", 0.75, 0.575, -1.26], ["Se", 0.25, 0.425, 1.26], ["Br", 0.25, 0.0747, -1.496], ["Br", 0.75, 0.9253, 1.496]], "relaxed_in": "r²SCAN+rVV10"}, "bulk_crystal": {"cell": {"a": 13.191, "b": 3.562, "c": 6.516, "beta": 118.03}, "sites": [["Rh", "4i", 0.2484, 0, 0.2381], ["Se", "4i", 0.3576, 0, 0.0264], ["Br", "4i", 0.1234, 0, 0.4516]], "relaxed_in": "r²SCAN+rVV10", "starting_structure": "a calculated one, made by putting other elements into a structure from the Materials Project or the Crystallography Open Database and relaxing it with the learned potential PET-OMat"}}, "ground_state": {"method": "r²SCAN+rVV10", "program": "dft", "energy_above_hull_meV_per_atom": 0, "magnetic_order": "none"}, "notes_on_the_results": {"notes": ["Where the edges lie is less sure than the gap, since other valleys may come close.", "In HSE06, by the DFT code, at the same positions and without spin–orbit coupling, the layer's gap is 2.34 eV, direct or nearly so. The crystal's gap in HSE06 is 1.74 eV.", "The remaining notes are on the crystal's structure and ground state.", "In our tests on compounds of Rh, Ir, Pd, Pt or Au with oxygen or a halogen, so narrow a gap in r²SCAN+rVV10 was typically 45 to 65% narrower than HSE06's, which may itself be too wide."]}, "run_times": {"this_property": ["r²SCAN+rVV10 single point, 10 runs (6 atoms): from 7 s (45 k-points, cell with vacuum) to 24 s (315 k-points) on 4 vCPUs (AMD EPYC), summing to 2.8 min.", "r²SCAN+rVV10 single point (6 atoms, 315 k-points): 8 s on 16 vCPUs (AMD EPYC).", "r²SCAN+rVV10 relaxation in a fixed cell, 4 runs (6 atoms, 45 k-points, cell with vacuum): from 8 s to 10 s (both of those: 5 steps) on 16 vCPUs (AMD EPYC), summing to 36 s.", "r²SCAN+rVV10 single point with band energies (6 atoms, 28 k-points, bands at 68 k-points, cell with vacuum): 10 s on 16 vCPUs (AMD EPYC).", "r²SCAN+rVV10 single point with band energies, 2 runs (6 atoms, 28 k-points, cell with vacuum): 7 s (bands at 15 k-points) and 11 s (bands at 43 k-points) on 4 vCPUs (AMD EPYC).", "HSE06 single point with band energies (6 atoms, 70 k-points, bands at 4 k-points): 28 s on 32 vCPUs (AMD EPYC).", "HSE06 single point with band energies (6 atoms, 135 k-points, bands at 7 k-points): 23 s on 16 vCPUs (AMD EPYC).", "Together these used 48 vCPU-minutes."]}}